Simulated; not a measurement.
{"formula": "CuAu2F8", "space_group": "P2_1/c", "property": "magnetic ordering temperature, exchange couplings and magnons", "method": {"name": "r²SCAN+U (U = 3 eV on Cu) fit to collinear orders' energies, with a classical Monte Carlo", "program": "The DFT code and UppASD 6.0.2", "known_error": "Our tests had too few crystals with such spins to give its error."}, "notes": ["These values belong to the calculated collinear order, which may well not be the real one, and another order would have others.", "The couplings are from the energies of collinear orders, with the relaxed crystal held. 13 runs were made, in cells of up to 44 atoms. The k-meshes have 20 to 40 points.", "The Curie–Weiss temperature is much rougher than an ordering temperature, and can have the wrong sign where couplings compete.", "With the same couplings, quantum spins S would have mean-field and Curie–Weiss temperatures (S + 1)/S times as large as these classical ones.", "With a U the couplings and magnons may still be too strong. Classical spins order too low, which can hide that in the temperature.", "The values leave out spin–orbit coupling.", "The remaining notes are on the crystal's structure and ground state.", "In our tests on five chlorides and bromides, the gap in r²SCAN with a U was up to 1.5 eV too narrow. We have tested no fluoride, whose gap may be several eV too narrow.", "With spin–orbit coupling a gap in r²SCAN+U is usually too narrow, so it needn't be nearer the real one than the gap without.", "r²SCAN+U can choose the wrong magnetic order, or give one to a crystal that really has none.", "Where Cu is beyond divalent, the gap and the moments can be false: r²SCAN with a U gave both to LaCuO₃, whose films are paramagnetic metals (Wang et al., arXiv:2504.07369, 2025)."], "caution": "The crystal's structure or ground state is in some doubt; see the notes after the results.", "values": {"curie_temperature_K": null}, "structure": {"cell": {"a": 5.321, "b": 10.872, "c": 7.61, "beta": 136.65}, "sites": [["Cu", "2a", 0, 0, 0], ["Au", "4e", 0.2345, 0.1829, 0.7603], ["F", "4e", 0.0851, 0.027, 0.7927], ["F", "4e", 0.0805, 0.7263, 0.2488], ["F", "4e", 0.3748, 0.162, 0.2282], ["F", "4e", 0.4485, 0.5918, 0.7437]], "relaxed_in": "r²SCAN+U (U = 3 eV on Cu)", "starting_structure": "a guess, made by putting other elements into another crystal's structure, and relaxing or resizing it with learned potentials"}, "ground_state": {"method": "r²SCAN+U", "program": "dft", "energy_above_hull_meV_per_atom": 0, "magnetic_order": "ferromagnetic", "kind_of_order_is_decided_in_this_method": false}, "notes_on_the_results": {"notes": ["Without a U, this fit gave KCuF₃ five times its measured temperature, so with spins on Cu none of the figures below is given as a value.", "They are fitted to E = −Σ J e·e over pairs of unit vectors, so a positive J favours parallel spins. There are 5 couplings, out to 7.3 Å, which take in those of longer bonds. The fit misses the energies by 0.00 meV per spin, where those energies span 0.46 meV per spin. The spins are Cu 1.0 μB, by the orders' net moments.", "The chief couplings in meV, each with the first atom's number of such neighbours: Cu–Cu −0.01 (2 at 5.23 Å), +0.16 (2 at 5.32 Å), 0.00 (4 at 6.55 Å), +0.03 (4 at 6.64 Å), 0.00 (2 at 7.31 Å).", "All of one atom's couplings add up to: Cu +0.47 meV.", "In the model this order is stable against every small turn, so no spiral, canting or other order lies lower.", "In a classical Monte Carlo (UppASD) it orders at 1.1 K, against 1.8 K in mean field. The Curie–Weiss temperature is +1.8 K for these classical spins.", "Magnons, by UppASD's linear spin-wave theory without anisotropy: their band is 1.8 meV wide, and the stiffness D of ħω = Dq² is 3.3 meV Å², the geometric mean of three principal values that run from 0.72 to 11. That is an exchange stiffness A of 0.01 pJ/m.", "The remaining notes are on the crystal's structure and ground state.", "The magnetic order is undecided, since the lowest states are too close to rank with confidence."]}, "run_times": {"this_property": ["r²SCAN+U single point, 13 runs (spin-polarised): from 12 s (22 atoms, 40 k-points) to 52 s (44 atoms, 24 k-points) on 16 vCPUs (AMD EPYC), summing to 6.8 min.", "UppASD, classical Heisenberg Monte Carlo temperature scan with the model's ground state and spin waves (2 spins and 14 couplings per cell, supercells of some thousands of spins): 21 s on 16 vCPUs (Intel Xeon).", "Together these used 1.9 vCPU-hours."]}}